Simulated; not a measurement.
{"formula": "Fe2(SO4)3", "space_group": "R-3", "property": "Bader charges", "method": {"name": "r²SCAN+U (U = 2.5 eV on Fe), with Bader's analysis of the density", "program": "our DFT code", "known_error": "In our tests on over 100 crystals, our DFT code's and VASP's mean charges of an element differed by 0.01 e in the median, and by about 0.3 e at most, in perchlorates, where our DFT code's match a calculation with all the electrons."}, "notes": ["A Bader charge is not an oxidation state: in a salt it's usually smaller, and in an alloy it also counts how the atoms share the space.", "Our own script averages the atoms' charges, and gives any maximum of the density on a bond between two like atoms of a non-metal or metalloid to those atoms.", "The remaining notes are on the crystal's structure and ground state.", "In our tests on oxides, the gap in r²SCAN with a U missed measured ones by 0.5 eV on average, and was about as often too wide as too narrow.", "r²SCAN+U can choose the wrong magnetic order, or give one to a crystal that really has none."], "values": {"mean_charges_e": {"Fe": 2.1, "S": 4.15, "O": -1.39}, "mean_basin_volumes_Å3": {"Fe": 7.5, "S": 3.4, "O": 15.4}}, "structure": {"cell": {"a": 8.248, "c": 22.404}, "sites": [["Fe", "6c", 0, 0, 0.1443], ["Fe", "6c", 0, 0, 0.3498], ["S", "18f", 0.0027, 0.2904, 0.7493], ["O", "18f", 0.0113, 0.8051, 0.1939], ["O", "18f", 0.0335, 0.2069, 0.0899], ["O", "18f", 0.083, 0.2258, 0.7023], ["O", "18f", 0.0829, 0.2294, 0.3995]], "relaxed_in": "r²SCAN+U (U = 2.5 eV on Fe)", "starting_structure": "a measured one from the Crystallography Open Database"}, "ground_state": {"method": "r²SCAN+U", "program": "our DFT code", "energy_above_hull_meV_per_atom": 0, "magnetic_order": "ferrimagnetic"}, "notes_on_the_results": {"notes": ["The basins leave out 5% of the cell, where the density is under 0.001 electrons per bohr³.", "The remaining notes are on the crystal's structure and ground state.", "Its opposed Fe moments are equal, as in an antiferromagnet, and it counts as ferrimagnetic only because no symmetry relates their sites."]}, "run_times": {"this_property": ["Our DFT code, r²SCAN+U single point with Bader charges (34 atoms, 98 k-points, spin-polarised): 41 s on 16 vCPUs (AMD EPYC)."]}}